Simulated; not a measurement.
{"formula": "CdSiSb2", "space_group": "I-42d", "property": "point defect", "of": {"defect": "Pm on Cd's site"}, "method": {"name": "r²SCAN+rVV10 supercell at one k-point, searched from several starting structures in PBEsol, corrected for its size, and set against HSE06's band edges, with the 4f electrons of Pm held in the core, as many as Pm³⁺ has", "program": "VASP 6.6.1, with our DFT code for the band edges and the permittivity, and pydefect 0.10.1 for the correction", "known_error": "This sort of defect wasn't checked systematically, but donors' levels deeper than 0.1 eV were 0.4 eV from measured ones on average, and anion vacancies' 0.6 eV; any level at which the 4f shell of Pm gains or loses an electron is missing, and so is any charge that needs one; formation energies were 0.5 eV off for Schottky and Frenkel pairs, nearly all in halides, and a like calculation of neutral oxygen vacancies was 0.8 eV off."}, "notes": ["Charges from +1 to −3 were calculated, in a supercell of 48 atoms whose images lie 11.6 Å apart. There, at one mean-value k-point, away from Γ, VASP relaxed 20 defect structures with PBEsol, and then, with r²SCAN+rVV10, the best at each charge that the defect held. A relaxation stops, often at its first step in the second functional, once it is predicted to gain under 4 meV more in the first or 8 meV in the second, and that gain is counted. One that runs out of steps may have up to 50 meV left. The size correction (after Kumagai and Oba) uses a static permittivity of 16.0.", "The 4f electrons of Pm are held in the core, so any band edge, level or trapping that they would bring is left out.", "This Pm has its usual valence at a charge of +1, so at −1 the last electrons may be trapped on the host's atoms beside it. Only the nearest neighbours are listed, so longer bonds may be left out.", "The remaining notes are on the crystal's structure and ground state.", "Without spin–orbit coupling, a narrow gap in r²SCAN+rVV10 of a compound of Sb, Te, Hg or Tl can be too wide as well as too narrow.", "With spin–orbit coupling a gap in r²SCAN+rVV10 is usually too narrow, so it needn't be nearer the real one than the gap without."], "caution": "Some of these results are doubtful; see the notes after them.", "values": {"host_band_gap_eV": 0.94, "stable_charges": [1, -1], "further_charges_may_be_stable": true, "transition_levels": [{"charges": "+1/-1", "above_valence_band_eV": 0.77, "below_conduction_band_eV": 0.17}], "formation_energy_with_fermi_level_at_valence_band_top_eV": {"+1": 1.91, "0": 2.7, "-1": 3.46, "-2": 4.54, "-3": 5.71}, "formation_energy_with_fermi_level_in_mid_gap_eV": 2.38, "growth_for_these_energies": {"favours_the_defect": "most", "chemical_potentials_from_elements_at_0_K_eV": {"Pm": -2.93, "Cd": -0.16}, "in_equilibrium_with": ["the phases into which the crystal would decompose, in its place", "elemental Sb", "solid CdSb from the Materials Project", "solid Pm₂Sb₅ (structure by analogy)"]}, "capture_of_a_carrier": {"charge_before": -1, "captures": "hole", "zero_phonon_line_eV": 0.76, "relaxation_energy_eV": 0.21, "mean_phonon_energy_meV": 18, "huang_rhys_factor": 11.6, "classical_barrier_to_nonradiative_capture_eV": 0.35, "emission_peak_if_radiative_eV": 0.54, "emission_width_at_300_K_eV": 0.25}}, "structure": {"cell": {"a": 6.318, "c": 11.984}, "sites": [["Cd", "4a", 0, 0, 0], ["Si", "4b", 0, 0, 0.5], ["Sb", "8d", 0.2788, 0.25, 0.125]], "relaxed_in": "r²SCAN+rVV10", "starting_structure": "a calculated one from the Alexandria database"}, "ground_state": {"method": "r²SCAN+rVV10", "program": "our DFT code", "energy_above_hull_meV_per_atom": 79, "magnetic_order": "none"}, "notes_on_the_results": {"notes": ["Aligned by the mean electrostatic potential, HSE06's valence-band top lies 0.16 eV below r²SCAN+rVV10's, and its conduction-band bottom 0.14 eV above r²SCAN+rVV10's, whose gap is 0.64 eV with the supercell's settings. These values leave out spin–orbit coupling, which narrows the ground state's gap by 0.14 eV. Unless it is said below, a deep level stays put while those edges move, so its depth changes by that edge's shift.", "The level (+1/−1) takes more than one electron at once, but there the charge 0 lies 0.02 eV higher, so near that a negative U isn't shown.", "At a charge of +1, it has 5 Sb at 2.97 to 3.59 Å, 2 Si at 3.27 to 3.53 Å and 1 Cd at 3.36 Å, where Cd had 4 Sb at 2.80 Å, and lies 1.4 Å off the site. At a charge of −1, it has 1 Si at 2.95 Å, 5 Sb at 3.04 to 3.38 Å and 2 Cd at 3.46 to 3.58 Å, where Cd had 4 Sb at 2.80 Å, and lies 1.5 Å off the site, and one Sb atom has moved 1.3 Å away from the defect's site.", "At a charge of −3 it or the atoms near it can rearrange, but the best such structure that was found misses being stable by 0.38 eV where it comes nearest: it has 1 Si at 2.88 Å, 6 Sb at 3.03 to 3.48 Å and 2 Cd at 3.44 to 3.52 Å, where Cd had 4 Sb at 2.80 Å, and lies 1.7 Å off the site, and 2 Sb atoms have moved 0.9 to 1.2 Å off their sites.", "These energies put the crystal 79 meV per atom above its competing phases of other formulas, so it is taken as level with them, which narrows the chemical potentials' range or fixes them.", "At a charge of −1 the defect can capture a hole from the valence-band top, which frees 0.76 eV. The atoms then move, by 4.6 amu^½ Å in mass-weighted distance, and give 0.21 eV to phonons, so the emission peaks at 0.54 eV. By the forces that set off that motion, the phonons' mean energy is 18 meV, and so the Huang–Rhys factor is 12. That makes the band 0.15 eV wide at half its height in the cold, and 0.25 eV at 300 K. The two states' parabolas cross 0.35 eV up, which is the classical barrier to capture without light. Any error in HSE06's gap passes into these energies. This capture is at the level (0/−1), 0.76 eV above the valence-band top and 0.18 eV below the conduction-band bottom. That isn't among the levels above, since the state at a charge of 0 misses being stable by 0.02 eV where it comes nearest. In that state, with one unpaired electron and 54% of the atoms' spin on one Pm, it has 5 Sb at 3.04 to 3.48 Å, 1 Si at 3.17 Å and 2 Cd at 3.53 to 3.57 Å, where Cd had 4 Sb at 2.80 Å, and lies 1.4 Å off the site, and one Sb atom has moved 1.2 Å away from the defect's site. Stiff modes rule the phonons' mean energy, so the Huang–Rhys factor is a lower bound. This isn't the light of a transition within Pm's own d or f shells, which wasn't calculated. In our tests in GaN, this method's emission peaks were 0.15 to 0.9 eV too low.", "No growth is in equilibrium with so unstable a crystal. Its own atoms' chemical potentials are on average 0.08 eV higher than those that are used, and one element's may be many times that, which would shift the formation energies, but not the levels."]}, "run_times": {"this_property": ["Our DFT code, r²SCAN single point, 2 runs (8 atoms): 6 s (36 k-points) and 9 s (200 k-points) on 4 vCPUs (AMD EPYC).", "Our DFT code, r²SCAN single point with band energies, 2 runs (8 atoms, 5×5×5 k-mesh): 9 s (bands at 3 k-points) and 19 s (bands at 61 k-points) on 4 vCPUs (AMD EPYC).", "Our DFT code, HSE06 single point with band energies (8 atoms, 75 k-points, bands at 2 k-points): 62 s on 16 vCPUs (AMD EPYC).", "Our DFT code, r²SCAN single point with band energies (8 atoms, 75 k-points, bands at 4 k-points): 15 s on 4 vCPUs (Intel Xeon).", "Our DFT code, r²SCAN DFPT Γ-point phonons, permittivity and Born charges with their ground state (8 atoms, 200 k-points, further k-points of its own for the field's response): 1.9 min on 16 vCPUs (Intel Xeon).", "pydefect, finite-size charge corrections, 22 runs: 2 to 3 s each on 4 vCPUs (AMD EPYC), summing to 52 s.", "Its runs, timed or not, include those on the perfect crystal, and any on an element, but not those behind its hull of competing phases."]}}